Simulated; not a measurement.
{"formula": "SnGeSe2", "space_group": "Pmc2_1", "property": "large polarons", "method": {"name": "r²SCAN+rVV10, by Fröhlich's model and Feynman's solution of it, from the band masses, the Born charges and the vibrations at Γ, with the response to a field in r²SCAN", "program": "dft", "known_error": "In our tests on six simple semiconductors and halides, the electrons' coupling lay within 20% of the value that follows from measurements in five (listed by Devreese, arXiv:cond-mat/0004497) and was half of it in CuCl (whose measured phonon we took from memory), and holes, edges of d or f bands and compounds of Pb, Bi or Po weren't tested."}, "notes": ["Spin–orbit coupling is left out. Where an edge is made of the levels of Sn or Se, other than s levels, it can change that carrier's mass severalfold, and the other values change with the mass.", "Masses are in electron masses, at the polar phonons' energy from each band edge, and α is the Fröhlich coupling. The model leaves out short-range forces, which can trap a carrier whatever its α.", "Here k is in the reciprocal vectors of the cell that is given."], "caution": "Some of these results are doubtful; see the notes after them.", "structure": {"cell": {"a": 3.951, "b": 4.58, "c": 11.187}, "sites": [["Sn", "2a", 0, 0.1354, 0], ["Ge", "2b", 0.5, 0.3762, 0.2366], ["Se", "2a", 0, 0.261, 0.7542], ["Se", "2b", 0.5, 0.2692, 0.4585]], "relaxed_in": "r²SCAN+rVV10", "starting_structure": "a calculated one from the Materials Project"}, "values": {"electron_frohlich_coupling": 0.471, "electron_polaron_binding_meV": 9.9, "electron_polaron_mass_m_e": 0.31, "hole_frohlich_coupling": null, "hole_polaron_binding_meV": null, "hole_polaron_mass_m_e": null, "mean_longitudinal_polar_phonon_meV": 21}, "ground_state": {"method": "r²SCAN+rVV10", "program": "dft", "energy_above_hull_meV_per_atom": 21, "magnetic_order": "none"}, "notes_on_the_results": {"notes": ["ε∞ is 14.21 and ε₀ is 27.3, and 1/ε∞ − 1/ε₀, as a mean over directions, is 0.0336. The longitudinal polar modes that screen most lie between 11 and 27 meV.", "Electrons, at a point near k = (0.5, 0.1, 0): the conductivity mass is 0.28, and α uses ⟨√m⟩² = 0.29. Summed over the polar modes, α is 0.47, and with a mean phonon of 21 meV the length √(ħ/2mω) is 25.0 Å. The polaron is bound by 9.9 meV, and its mass is 0.31.", "Holes, at the zone-boundary point k = (0, 0.5, 0): the conductivity mass is 0.65, and α uses ⟨√m⟩² = 0.73. Summed over the polar modes, α is 0.75, and with a mean phonon of 21 meV the length √(ħ/2mω) is 15.9 Å. The polaron is bound by 15.7 meV, and its mass is 0.75. With the band's anisotropy, the coupling is taken to add to the polaron's mass as α = 0.85 would in a round band. By direction and band, the masses run from about 0.35 to 1.3 or more, so one mass stands for them only roughly. None of these numbers for the holes counts as a value, since in r²SCAN+rVV10 another valley at a point near k = (0, 0.31, 0), or a flat stretch of the band, lies within 0.05 eV of their edge, and the model leaves that out.", "With so narrow a calculated gap, ε∞ and a light band's mass can be far off, and the polarons' values with them.", "The remaining notes are on the crystal's structure and ground state.", "At its size, the gap in r²SCAN+rVV10 is typically 20 to 40% too narrow, by our tests, and can be under half the real one."]}, "run_times": {"this_property": ["r²SCAN+rVV10 finite-difference Γ-point phonons with their ground state (8 atoms, 120 k-points): 8.1 min on 4 vCPUs (Intel Xeon Platinum 8375C).", "r²SCAN DFPT permittivity and Born charges with their ground state (8 atoms, 120 k-points, 360-point k-mesh for the density and further k-points of its own for the field's response): 7.8 min on 4 vCPUs (Intel Xeon 6975P-C).", "r²SCAN+rVV10 single point with band energies (8 atoms, 120 k-points, bands at 98 k-points): 20 s on 16 vCPUs (Intel Xeon).", "r²SCAN+rVV10 single point with band energies, 6 runs (8 atoms, 120 k-points): from 15 s (bands at 16 k-points) to 30 s (bands at 56 k-points) on 4 vCPUs (Intel Xeon), summing to 1.9 min.", "Together these used 76 vCPU-minutes."]}}